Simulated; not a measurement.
{"formula": "BaFe2Se3", "space_group": "Pnma", "property": "relaxed structure and ground state", "method": {"name": "rVV10", "program": "VASP 6.6.1", "in_general": "The crystal is relaxed with density functional theory in VASP, a plane-wave PAW code, using rVV10, a nonlocal van der Waals functional, with spin. DFT starts from a learned potential's guess (PET-MAD or PET-OMat) where that lies near the starting structure, and from the starting structure too where the guess goes far. A few collinear magnetic orders are tried wherever a moment survives, and the relaxation keeps the starting symmetry unless such an order lowers it. All this is at 0 K, for perfectly ordered crystals, without zero-point energy, spin–orbit coupling or a Hubbard U. VASP gives the energies, forces and stresses, and our own optimiser moves the atoms and the cell, with the stress corrected for the finite cutoff.", "caveats": ["This functional's exchange is a GGA's, which makes a magnetic insulator's gap far too narrow, or closes it. In our test rev-vdW-DF2 gave NiCl₂ 1.0 eV, where HSE06 gave 4.2.", "The ground state's runs didn't search the filling of the open d or f shell, so a state of lower energy, perhaps with a gap, may have been missed."]}, "notes": ["This functional's exchange is a GGA's, which makes a magnetic insulator's gap far too narrow, or closes it. In our test rev-vdW-DF2 gave NiCl₂ 1.0 eV, where HSE06 gave 4.2."], "structure": {"cell": {"a": 11.84, "b": 5.396, "c": 9.218}, "sites": [["Ba", "4c", 0.1815, 0.25, 0.0243], ["Fe", "8d", 0.0082, 0.0011, 0.3508], ["Se", "4c", 0.119, 0.25, 0.5123], ["Se", "4c", 0.3514, 0.25, 0.7355], ["Se", "4c", 0.4006, 0.25, 0.3162]], "relaxed_in": "rVV10", "starting_structure": "a measured one from the Crystallography Open Database", "before_relaxation": {"space_group": "Pnma", "cell": {"a": 12, "b": 5.471, "c": 9.216}, "sites": [["Ba", "4c", 0.1841, 0.25, 0.0106], ["Fe", "8d", 0.0053, 0.0007, 0.3546], ["Se", "4c", 0.1273, 0.25, 0.5071], ["Se", "4c", 0.3569, 0.25, 0.7305], ["Se", "4c", 0.3981, 0.25, 0.3174]]}}, "values": {"volume_Å3_per_atom": 24.54, "density_g_per_cm3": 5.48, "formation_energy_eV_per_atom": -0.821, "band_gap_eV": 0.0, "magnetic_order": "antiferromagnetic", "net_spin_moment_μB_per_formula_unit": 0.0, "largest_atomic_spin_moment_μB": 2.37}, "measured": ["Measured at 300 K: a = 12.000 Å, b = 5.471 Å and c = 9.216 Å (Caron et al., Physical Review B, 2011; COD 1504313). The relaxed volume is 2.7% smaller. In the measured cell, the relaxed fractional coordinates put every atom within 0.13 Å of its measured place. One Ba atom's 2 nearest Fe in the measured crystal lie at a mean of 4.06 Å, and in the relaxed one the same atoms lie at a mean of 3.88 Å. Either the calculation or the measurement may be at fault, since published coordinates are often much less sure than the cell."], "notes_on_the_results": {"notes": ["Relaxed BaFe₂Se₃: space group Pnma, 24 atoms in the primitive cell, 24.54 Å³ per atom, 5.48 g/cm³", "Neighbours: Ba has 9 Se at 3.34 to 3.74 Å. Fe has 4 Se (2 at 2.39, 1 at 2.40 and 1 at 2.41 Å) and 3 Fe (1 at 2.69, 1 at 2.71 and 1 at 2.76 Å) [FeSe₄ tetrahedron, angles 102 to 114°]. Se1 has 4 Fe (2 at 2.39 and 2 at 2.40 Å) and 2 Ba at 3.59 Å. Se2 has 2 Fe at 2.39 Å (69° apart) and 3 Ba (1 at 3.34 and 2 at 3.35 Å). Se3 has 2 Fe at 2.41 Å (68° apart) and 4 Ba (2 at 3.45, 1 at 3.64 and 1 at 3.74 Å). The shortest Ba–Fe distance is 3.88 Å.", "Formation energy: −0.821 eV per atom, from bcc Ba (space group Im-3m), ferromagnetic bcc Fe (space group Im-3m) and trigonal Se (space group P3_121).", "Magnetism: antiferromagnetic, with no net moment. Spins are opposed in all of the Fe–Fe pairs at 2.69 Å and in all at 2.71 Å. The moments within atomic spheres, whose radii are about 0.4 of each atom's shortest bond and so grow with it, are Fe ±2.36 μB.", "This is the lowest state found from 38 collinear starts. On one structure close to the final one, rougher runs with fewer k-points give the states these energies in meV per Fe, by the share of Fe–Fe pairs that are opposed: this order (all at 2.69 Å, all at 2.71 Å, none at 2.76 Å and half at 6.21 Å), −198; all at 2.69 Å, all at 2.71 Å, none at 2.76 Å and none at 6.21 Å, −193; all at 2.69 Å, all at 2.71 Å, none at 2.76 Å and all at 6.21 Å, −191; none at 2.69 Å, none at 2.71 Å, all at 2.76 Å and all at 6.21 Å, −167; parallel, 0. With each relaxed and with the full k-points, this state lies 139 meV per Fe below parallel spins. The list leaves out further states, from −139 up.", "Band gap (rVV10): none, or under 0.05 eV, as the valence and conduction bands touch or nearly do. They are at most 0.03 eV apart, and the search goes no further. The density of states at the Fermi level, averaged over about 0.1 eV, is 0.37 per eV per atom."]}, "run_times": {"this_calculation": ["VASP, rVV10 single point, 47 runs: from 2.5 min (24 atoms, 54 k-points, light settings) to 76 min (48 atoms, 48 k-points, spin-polarised) on 32 vCPUs, summing to 12 h.", "The learned potential PET-OMat, finite-difference Hessian to precondition DFT's relaxation, 6 runs: from 10 s (24 atoms) to 21 s (48 atoms) on 4 vCPUs, summing to 81 s.", "VASP, rVV10 relaxation, 6 runs: from 23 min (24 atoms, 40 k-points, 4 steps) to 6.5 h (48 atoms, 24 k-points, spin-polarised, 7 steps) on 32 vCPUs, summing to 11 h.", "VASP, rVV10 single point with band energies (48 atoms, 48 k-points, bands at 66 k-points, spin-polarised): 3.7 h on 32 vCPUs (AMD EPYC).", "Together these used 869 vCPU-hours."]}}